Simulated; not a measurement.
{"series": "A film of a wurtzite-type crystal (0001), 8 cation planes thick, at the polar bulk's lattice, between Mo-ended MoN(0001) electrodes", "what_changes": "the film", "about": "These values are gathered from the members' own records, and the series may have further members that aren't given here. A pair of members is compared in the methods that have both. The methods disagree on it if two put it in opposite orders, each by more than any stated margin, and it's otherwise too close to tell if one is within that margin. Signs are counted likewise. A percentage is null where the mean size is within the margin. Agreement between methods doesn't show that they're right.", "quantities": [{"quantity": "the electron barrier at the top electrode, with the polarisation pointing towards it, with HSE06's band edges, in eV", "methods_and_checks": ["Each is a shorted, periodic stack at 0 K, relaxed in r²SCAN+rVV10 in VASP from one domain, with interfaces that the learned potential PET-MAD proposed. The other methods are single points on that structure. The electrodes are strained onto the film, by amounts and in cells that can differ between members. An alloy is one ordered arrangement. A stack with an electrode of pure Fe, Co or Ni has collinear spin, and any other has no spin, even if it's magnetic. A barrier is the distance from the Fermi level to the film's band edge, extrapolated to its outermost cations along the straight line of the electrostatic potential at its middle's atoms, whose slope is the field. In a polar (001) fluorite that line is fitted with a tail from each face, which falls to 31% a plane, so its field is the one that the middle would have without the faces' distortions. The values with HSE06's edges are r²SCAN+rVV10's, moved by HSE06's shift of the edge in the film's bulk, so for one bulk their changes are r²SCAN+rVV10's own. These ideal interfaces miss our marks against measured ones, which are rough, oxidised and full of defects. Our 52 barriers with HSE06's edges are a mean of 0.6 eV (28%) off, counting three that we couldn't calculate as wholly wrong, and their changes between electrodes 0.47 eV (94%), with 71% of signs right. In GaN the Fermi level always came out too near the valence band, by up to 1.2 eV. In our own tests, HSE06 in the whole stack differed from its edges alone by a mean of 0.15 eV, and by up to 0.7 (25%). An electrode twice as thick moved two stacks' barriers by up to 0.07 eV (3%), and Quantum ESPRESSO matched VASP's PBEsol barriers to a mean of 0.01 eV (under 1%). Faces of nearly the same energy can have very different barriers, and the search can miss a lower one. Between HfO₂, Hf₀.₅Zr₀.₅O₂ and ZrO₂ on one electrode, beyond the usual shift between those films, 30% of the barriers differed by over 0.25 eV (14% of their mean), and the worst by 2.5 eV, which can reverse the change on switching. So such a difference may come from the face that was found, and not from the film or electrode."], "members": [{"member": "AlN", "note": "Its cell has 58 Å², with an electrode strained by up to 4%.", "HSE06's edges on r²SCAN+rVV10's line-up": 3.2}, {"member": "Al₀.₈₆B₀.₁₄N", "note": "Its cell has 56 Å², with an electrode strained by up to 6%. The film is reconstructed at the face that the polarisation points towards, which can move a barrier by several tenths of an eV. ", "HSE06's edges on r²SCAN+rVV10's line-up": 2.67}, {"member": "Al₀.₈₆Sc₀.₁₄N", "note": "Its cell has 61 Å², with an electrode strained by up to 2%.", "HSE06's edges on r²SCAN+rVV10's line-up": 2.41}, {"member": "GaN", "note": "Its cell has 26 Å², with an electrode strained by up to 3%. The film is reconstructed at the face that the polarisation points towards, which can move a barrier by several tenths of an eV. It has doubts on carriers that may spill into the film in r²SCAN+rVV10. ", "HSE06's edges on r²SCAN+rVV10's line-up": 0.79}, {"member": "Ga₀.₆₇Sc₀.₃₃N", "note": "Its cell has 28 Å², with an electrode strained by up to 0%. The film is reconstructed at the face that the polarisation points towards, which can move a barrier by several tenths of an eV. ", "HSE06's edges on r²SCAN+rVV10's line-up": 1.45}, {"member": "ZnO", "note": "Its cell has 27 Å², with an electrode strained by up to 2%. The film is reconstructed at the face that the polarisation points towards, which can move a barrier by several tenths of an eV. It has doubts on carriers that may spill into the film in r²SCAN+rVV10. ", "HSE06's edges on r²SCAN+rVV10's line-up": -0.58}, {"member": "Zn₀.₆₇Mg₀.₃₃O", "note": "Its cell has 27 Å², with an electrode strained by up to 2%. The film is reconstructed at the face that the polarisation points towards, which can move a barrier by several tenths of an eV. ", "HSE06's edges on r²SCAN+rVV10's line-up": -0.43}]}, {"quantity": "the electron barrier at the top electrode, with the polarisation pointing towards it, in eV", "methods_and_checks": ["Each is a shorted, periodic stack at 0 K, relaxed in r²SCAN+rVV10 in VASP from one domain, with interfaces that the learned potential PET-MAD proposed. The other methods are single points on that structure. The electrodes are strained onto the film, by amounts and in cells that can differ between members. An alloy is one ordered arrangement. A stack with an electrode of pure Fe, Co or Ni has collinear spin, and any other has no spin, even if it's magnetic. A barrier is the distance from the Fermi level to the film's band edge, extrapolated to its outermost cations along the straight line of the electrostatic potential at its middle's atoms, whose slope is the field. In a polar (001) fluorite that line is fitted with a tail from each face, which falls to 31% a plane, so its field is the one that the middle would have without the faces' distortions. These ideal interfaces miss our marks against measured ones, which are rough, oxidised and full of defects. Our 52 barriers with HSE06's edges are a mean of 0.6 eV (28%) off, counting three that we couldn't calculate as wholly wrong, and their changes between electrodes 0.47 eV (94%), with 71% of signs right. In GaN the Fermi level always came out too near the valence band, by up to 1.2 eV. In our own tests, HSE06 in the whole stack differed from its edges alone by a mean of 0.15 eV, and by up to 0.7 (25%). An electrode twice as thick moved two stacks' barriers by up to 0.07 eV (3%), and Quantum ESPRESSO matched VASP's PBEsol barriers to a mean of 0.01 eV (under 1%). Faces of nearly the same energy can have very different barriers, and the search can miss a lower one. Between HfO₂, Hf₀.₅Zr₀.₅O₂ and ZrO₂ on one electrode, beyond the usual shift between those films, 30% of the barriers differed by over 0.25 eV (14% of their mean), and the worst by 2.5 eV, which can reverse the change on switching. So such a difference may come from the face that was found, and not from the film or electrode."], "members": [{"member": "AlN", "note": "Its cell has 58 Å², with an electrode strained by up to 4%.", "r²SCAN+rVV10": 3.11, "PBEsol": 2.63, "LDA": 2.72, "RPBE": 2.72, "TASK": 3.89}, {"member": "Al₀.₈₆B₀.₁₄N", "note": "Its cell has 56 Å², with an electrode strained by up to 6%. The film is reconstructed at the face that the polarisation points towards, which can move a barrier by several tenths of an eV. ", "r²SCAN+rVV10": 2.55, "PBEsol": 2.15, "LDA": 2.22, "RPBE": 2.22, "TASK": 3.25}, {"member": "Al₀.₈₆Sc₀.₁₄N", "note": "Its cell has 61 Å², with an electrode strained by up to 2%.", "r²SCAN+rVV10": 2.09, "PBEsol": 1.79, "LDA": 1.73, "RPBE": 1.9, "TASK": 2.45}, {"member": "GaN", "note": "Its cell has 26 Å², with an electrode strained by up to 3%. The film is reconstructed at the face that the polarisation points towards, which can move a barrier by several tenths of an eV. It has doubts on carriers that may spill into the film in r²SCAN+rVV10. ", "r²SCAN+rVV10": 0.42, "PBEsol": 0.19, "LDA": 0.23, "RPBE": 0.26}, {"member": "Ga₀.₆₇Sc₀.₃₃N", "note": "Its cell has 28 Å², with an electrode strained by up to 0%. The film is reconstructed at the face that the polarisation points towards, which can move a barrier by several tenths of an eV. ", "r²SCAN+rVV10": 1.12, "PBEsol": 0.89, "LDA": 0.93, "RPBE": 0.99}, {"member": "ZnO", "note": "Its cell has 27 Å², with an electrode strained by up to 2%. The film is reconstructed at the face that the polarisation points towards, which can move a barrier by several tenths of an eV. It has doubts on carriers that may spill into the film in r²SCAN+rVV10. ", "r²SCAN+rVV10": -1.03, "PBEsol": -1.16, "LDA": -1.14, "RPBE": -1.09}, {"member": "Zn₀.₆₇Mg₀.₃₃O", "note": "Its cell has 27 Å², with an electrode strained by up to 2%. The film is reconstructed at the face that the polarisation points towards, which can move a barrier by several tenths of an eV. ", "r²SCAN+rVV10": -0.82, "PBEsol": -0.92, "LDA": -0.9, "RPBE": -0.86}], "agreement": {"all methods": {"on_each_member's_sign": {"agree": 7, "disagree": 0}, "on_each_pair's_order": {"agree": 21, "disagree": 0}}, "PBEsol against r²SCAN+rVV10": {"on_each_member's_sign": {"agree": 7, "disagree": 0}, "on_each_pair's_order": {"agree": 21, "disagree": 0}, "mean_difference": -0.267, "mean_absolute_difference_as_percent_of_the_mean_size": 16.8, "mean_absolute_difference_in_changes_between_members_as_percent_of_their_mean_size": 8.4}, "LDA against r²SCAN+rVV10": {"on_each_member's_sign": {"agree": 7, "disagree": 0}, "on_each_pair's_order": {"agree": 21, "disagree": 0}, "mean_difference": -0.236, "mean_absolute_difference_as_percent_of_the_mean_size": 14.8, "mean_absolute_difference_in_changes_between_members_as_percent_of_their_mean_size": 7.5}, "RPBE against r²SCAN+rVV10": {"on_each_member's_sign": {"agree": 7, "disagree": 0}, "on_each_pair's_order": {"agree": 21, "disagree": 0}, "mean_difference": -0.186, "mean_absolute_difference_as_percent_of_the_mean_size": 11.7, "mean_absolute_difference_in_changes_between_members_as_percent_of_their_mean_size": 7.9}, "TASK against r²SCAN+rVV10": {"on_each_member's_sign": {"agree": 3, "disagree": 0}, "on_each_pair's_order": {"agree": 3, "disagree": 0}, "mean_difference": 0.613, "mean_absolute_difference_as_percent_of_the_mean_size": 23.7, "mean_absolute_difference_in_changes_between_members_as_percent_of_their_mean_size": 41.2}}}, {"quantity": "the electron barrier at the top electrode, with the polarisation pointing away from it, with HSE06's band edges, in eV", "methods_and_checks": ["Each is a shorted, periodic stack at 0 K, relaxed in r²SCAN+rVV10 in VASP from one domain, with interfaces that the learned potential PET-MAD proposed. The other methods are single points on that structure. The electrodes are strained onto the film, by amounts and in cells that can differ between members. An alloy is one ordered arrangement. A stack with an electrode of pure Fe, Co or Ni has collinear spin, and any other has no spin, even if it's magnetic. A barrier is the distance from the Fermi level to the film's band edge, extrapolated to its outermost cations along the straight line of the electrostatic potential at its middle's atoms, whose slope is the field. In a polar (001) fluorite that line is fitted with a tail from each face, which falls to 31% a plane, so its field is the one that the middle would have without the faces' distortions. The values with HSE06's edges are r²SCAN+rVV10's, moved by HSE06's shift of the edge in the film's bulk, so for one bulk their changes are r²SCAN+rVV10's own. These ideal interfaces miss our marks against measured ones, which are rough, oxidised and full of defects. Our 52 barriers with HSE06's edges are a mean of 0.6 eV (28%) off, counting three that we couldn't calculate as wholly wrong, and their changes between electrodes 0.47 eV (94%), with 71% of signs right. In GaN the Fermi level always came out too near the valence band, by up to 1.2 eV. In our own tests, HSE06 in the whole stack differed from its edges alone by a mean of 0.15 eV, and by up to 0.7 (25%). An electrode twice as thick moved two stacks' barriers by up to 0.07 eV (3%), and Quantum ESPRESSO matched VASP's PBEsol barriers to a mean of 0.01 eV (under 1%). Faces of nearly the same energy can have very different barriers, and the search can miss a lower one. Between HfO₂, Hf₀.₅Zr₀.₅O₂ and ZrO₂ on one electrode, beyond the usual shift between those films, 30% of the barriers differed by over 0.25 eV (14% of their mean), and the worst by 2.5 eV, which can reverse the change on switching. So such a difference may come from the face that was found, and not from the film or electrode."], "members": [{"member": "AlN", "note": "Its cell has 58 Å², with an electrode strained by up to 4%.", "HSE06's edges on r²SCAN+rVV10's line-up": 2.56}, {"member": "Al₀.₈₆B₀.₁₄N", "note": "Its cell has 56 Å², with an electrode strained by up to 6%. The film is reconstructed at the face that the polarisation points towards, which can move a barrier by several tenths of an eV. ", "HSE06's edges on r²SCAN+rVV10's line-up": 2.49}, {"member": "Al₀.₈₆Sc₀.₁₄N", "note": "Its cell has 61 Å², with an electrode strained by up to 2%.", "HSE06's edges on r²SCAN+rVV10's line-up": 1.82}, {"member": "GaN", "note": "Its cell has 26 Å², with an electrode strained by up to 3%. The film is reconstructed at the face that the polarisation points towards, which can move a barrier by several tenths of an eV. It has doubts on carriers that may spill into the film in r²SCAN+rVV10. ", "HSE06's edges on r²SCAN+rVV10's line-up": 0.2}, {"member": "Ga₀.₆₇Sc₀.₃₃N", "note": "Its cell has 28 Å², with an electrode strained by up to 0%. The film is reconstructed at the face that the polarisation points towards, which can move a barrier by several tenths of an eV. ", "HSE06's edges on r²SCAN+rVV10's line-up": 1.43}, {"member": "ZnO", "note": "Its cell has 27 Å², with an electrode strained by up to 2%. The film is reconstructed at the face that the polarisation points towards, which can move a barrier by several tenths of an eV. It has doubts on carriers that may spill into the film in r²SCAN+rVV10. ", "HSE06's edges on r²SCAN+rVV10's line-up": -0.35}, {"member": "Zn₀.₆₇Mg₀.₃₃O", "note": "Its cell has 27 Å², with an electrode strained by up to 2%. The film is reconstructed at the face that the polarisation points towards, which can move a barrier by several tenths of an eV. "}]}, {"quantity": "the electron barrier at the top electrode, with the polarisation pointing away from it, in eV", "methods_and_checks": ["Each is a shorted, periodic stack at 0 K, relaxed in r²SCAN+rVV10 in VASP from one domain, with interfaces that the learned potential PET-MAD proposed. The other methods are single points on that structure. The electrodes are strained onto the film, by amounts and in cells that can differ between members. An alloy is one ordered arrangement. A stack with an electrode of pure Fe, Co or Ni has collinear spin, and any other has no spin, even if it's magnetic. A barrier is the distance from the Fermi level to the film's band edge, extrapolated to its outermost cations along the straight line of the electrostatic potential at its middle's atoms, whose slope is the field. In a polar (001) fluorite that line is fitted with a tail from each face, which falls to 31% a plane, so its field is the one that the middle would have without the faces' distortions. These ideal interfaces miss our marks against measured ones, which are rough, oxidised and full of defects. Our 52 barriers with HSE06's edges are a mean of 0.6 eV (28%) off, counting three that we couldn't calculate as wholly wrong, and their changes between electrodes 0.47 eV (94%), with 71% of signs right. In GaN the Fermi level always came out too near the valence band, by up to 1.2 eV. In our own tests, HSE06 in the whole stack differed from its edges alone by a mean of 0.15 eV, and by up to 0.7 (25%). An electrode twice as thick moved two stacks' barriers by up to 0.07 eV (3%), and Quantum ESPRESSO matched VASP's PBEsol barriers to a mean of 0.01 eV (under 1%). Faces of nearly the same energy can have very different barriers, and the search can miss a lower one. Between HfO₂, Hf₀.₅Zr₀.₅O₂ and ZrO₂ on one electrode, beyond the usual shift between those films, 30% of the barriers differed by over 0.25 eV (14% of their mean), and the worst by 2.5 eV, which can reverse the change on switching. So such a difference may come from the face that was found, and not from the film or electrode."], "members": [{"member": "AlN", "note": "Its cell has 58 Å², with an electrode strained by up to 4%.", "r²SCAN+rVV10": 2.46, "PBEsol": 2.0, "LDA": 2.1, "RPBE": 2.07, "TASK": 3.23}, {"member": "Al₀.₈₆B₀.₁₄N", "note": "Its cell has 56 Å², with an electrode strained by up to 6%. The film is reconstructed at the face that the polarisation points towards, which can move a barrier by several tenths of an eV. ", "r²SCAN+rVV10": 2.37, "PBEsol": 1.97, "LDA": 2.05, "RPBE": 2.02, "TASK": 3.06}, {"member": "Al₀.₈₆Sc₀.₁₄N", "note": "Its cell has 61 Å², with an electrode strained by up to 2%.", "r²SCAN+rVV10": 1.5, "PBEsol": 1.23, "LDA": 1.18, "RPBE": 1.32, "TASK": 1.83}, {"member": "GaN", "note": "Its cell has 26 Å², with an electrode strained by up to 3%. The film is reconstructed at the face that the polarisation points towards, which can move a barrier by several tenths of an eV. It has doubts on carriers that may spill into the film in r²SCAN+rVV10. ", "r²SCAN+rVV10": -0.17, "PBEsol": -0.33, "LDA": -0.29, "RPBE": -0.29}, {"member": "Ga₀.₆₇Sc₀.₃₃N", "note": "Its cell has 28 Å², with an electrode strained by up to 0%. The film is reconstructed at the face that the polarisation points towards, which can move a barrier by several tenths of an eV. ", "r²SCAN+rVV10": 1.1, "PBEsol": 0.89, "LDA": 0.94, "RPBE": 0.98}, {"member": "ZnO", "note": "Its cell has 27 Å², with an electrode strained by up to 2%. The film is reconstructed at the face that the polarisation points towards, which can move a barrier by several tenths of an eV. It has doubts on carriers that may spill into the film in r²SCAN+rVV10. ", "r²SCAN+rVV10": -0.8, "PBEsol": -0.9, "LDA": -0.89, "RPBE": -0.81}, {"member": "Zn₀.₆₇Mg₀.₃₃O", "note": "Its cell has 27 Å², with an electrode strained by up to 2%. The film is reconstructed at the face that the polarisation points towards, which can move a barrier by several tenths of an eV. ", "r²SCAN+rVV10": -0.43, "PBEsol": -0.54, "LDA": -0.53, "RPBE": -0.45}], "agreement": {"all methods": {"on_each_member's_sign": {"agree": 7, "disagree": 0}, "on_each_pair's_order": {"agree": 20, "disagree": 0, "too_close_to_tell": 1}}, "PBEsol against r²SCAN+rVV10": {"on_each_member's_sign": {"agree": 7, "disagree": 0}, "on_each_pair's_order": {"agree": 20, "disagree": 0, "too_close_to_tell": 1}, "mean_difference": -0.244, "mean_absolute_difference_as_percent_of_the_mean_size": 19.4, "mean_absolute_difference_in_changes_between_members_as_percent_of_their_mean_size": 10.4}, "LDA against r²SCAN+rVV10": {"on_each_member's_sign": {"agree": 7, "disagree": 0}, "on_each_pair's_order": {"agree": 20, "disagree": 0, "too_close_to_tell": 1}, "mean_difference": -0.21, "mean_absolute_difference_as_percent_of_the_mean_size": 16.6, "mean_absolute_difference_in_changes_between_members_as_percent_of_their_mean_size": 8.5}, "RPBE against r²SCAN+rVV10": {"on_each_member's_sign": {"agree": 7, "disagree": 0}, "on_each_pair's_order": {"agree": 20, "disagree": 0, "too_close_to_tell": 1}, "mean_difference": -0.17, "mean_absolute_difference_as_percent_of_the_mean_size": 13.5, "mean_absolute_difference_in_changes_between_members_as_percent_of_their_mean_size": 10.9}, "TASK against r²SCAN+rVV10": {"on_each_member's_sign": {"agree": 3, "disagree": 0}, "on_each_pair's_order": {"agree": 3, "disagree": 0}, "mean_difference": 0.597, "mean_absolute_difference_as_percent_of_the_mean_size": 28.3, "mean_absolute_difference_in_changes_between_members_as_percent_of_their_mean_size": 45.8}}}, {"quantity": "the upward polarisation in the film's middle, as a share of the bulk's at the same strain, after relaxing from the upward state", "methods_and_checks": ["Each is a shorted, periodic stack at 0 K, relaxed in r²SCAN+rVV10 in VASP from one domain, with interfaces that the learned potential PET-MAD proposed. The other methods are single points on that structure. The electrodes are strained onto the film, by amounts and in cells that can differ between members. An alloy is one ordered arrangement. A stack with an electrode of pure Fe, Co or Ni has collinear spin, and any other has no spin, even if it's magnetic. The barriers' changes on switching also miss our mark. Eight are a mean of 0.7 eV (130%) from measured ones, which is worse than guessing no change. SrRuO₃'s screening length on BaTiO₃ is 2.1 and 3.4 times two measured ones. An electrode twice as thick moved two stacks' changes by 0.05 eV (14 and 10%). Faces of nearly the same energy can have very different barriers, and the search can miss a lower one. Between HfO₂, Hf₀.₅Zr₀.₅O₂ and ZrO₂ on one electrode, beyond the usual shift between those films, 30% of the barriers differed by over 0.25 eV (14% of their mean), and the worst by 2.5 eV, which can reverse the change on switching. So such a difference may come from the face that was found, and not from the film or electrode."], "members": [{"member": "AlN", "note": "Its cell has 58 Å², with an electrode strained by up to 4%.", "r²SCAN+rVV10": 1.01}, {"member": "Al₀.₈₆B₀.₁₄N", "note": "Its cell has 56 Å², with an electrode strained by up to 6%. The film is reconstructed at the face that the polarisation points towards, which can move a barrier by several tenths of an eV. ", "r²SCAN+rVV10": 1.01}, {"member": "Al₀.₈₆Sc₀.₁₄N", "note": "Its cell has 61 Å², with an electrode strained by up to 2%.", "r²SCAN+rVV10": 1.02}, {"member": "GaN", "note": "Its cell has 26 Å², with an electrode strained by up to 3%. The film is reconstructed at the face that the polarisation points towards, which can move a barrier by several tenths of an eV. It has doubts on carriers that may spill into the film in r²SCAN+rVV10. ", "r²SCAN+rVV10": 1.01}, {"member": "Ga₀.₆₇Sc₀.₃₃N", "note": "Its cell has 28 Å², with an electrode strained by up to 0%. The film is reconstructed at the face that the polarisation points towards, which can move a barrier by several tenths of an eV. ", "r²SCAN+rVV10": 1.01}, {"member": "ZnO", "note": "Its cell has 27 Å², with an electrode strained by up to 2%. The film is reconstructed at the face that the polarisation points towards, which can move a barrier by several tenths of an eV. It has doubts on carriers that may spill into the film in r²SCAN+rVV10. ", "r²SCAN+rVV10": 0.99}, {"member": "Zn₀.₆₇Mg₀.₃₃O", "note": "Its cell has 27 Å², with an electrode strained by up to 2%. The film is reconstructed at the face that the polarisation points towards, which can move a barrier by several tenths of an eV. ", "r²SCAN+rVV10": 0.99}]}, {"quantity": "the top electrode's electron barrier with the polarisation pointing away from it, less that with it pointing towards it, in eV", "methods_and_checks": ["Each is a shorted, periodic stack at 0 K, relaxed in r²SCAN+rVV10 in VASP from one domain, with interfaces that the learned potential PET-MAD proposed. The other methods are single points on that structure. The electrodes are strained onto the film, by amounts and in cells that can differ between members. An alloy is one ordered arrangement. A stack with an electrode of pure Fe, Co or Ni has collinear spin, and any other has no spin, even if it's magnetic. A barrier is the distance from the Fermi level to the film's band edge, extrapolated to its outermost cations along the straight line of the electrostatic potential at its middle's atoms, whose slope is the field. In a polar (001) fluorite that line is fitted with a tail from each face, which falls to 31% a plane, so its field is the one that the middle would have without the faces' distortions. A cubic electrode on a perovskite starts from one registry in both polarities, and otherwise each polarity has its own lowest interfaces. A change in their bonding can outweigh the imperfect screening, and reverse the sign. The barriers' changes on switching also miss our mark. Eight are a mean of 0.7 eV (130%) from measured ones, which is worse than guessing no change. SrRuO₃'s screening length on BaTiO₃ is 2.1 and 3.4 times two measured ones. An electrode twice as thick moved two stacks' changes by 0.05 eV (14 and 10%). Faces of nearly the same energy can have very different barriers, and the search can miss a lower one. Between HfO₂, Hf₀.₅Zr₀.₅O₂ and ZrO₂ on one electrode, beyond the usual shift between those films, 30% of the barriers differed by over 0.25 eV (14% of their mean), and the worst by 2.5 eV, which can reverse the change on switching. So such a difference may come from the face that was found, and not from the film or electrode."], "members": [{"member": "AlN", "note": "Its cell has 58 Å², with an electrode strained by up to 4%.", "r²SCAN+rVV10": -0.65, "PBEsol": -0.62, "LDA": -0.62, "RPBE": -0.65, "TASK": -0.67}, {"member": "Al₀.₈₆B₀.₁₄N", "note": "Its cell has 56 Å², with an electrode strained by up to 6%. The film is reconstructed at the face that the polarisation points towards, which can move a barrier by several tenths of an eV. ", "r²SCAN+rVV10": -0.18, "PBEsol": -0.18, "LDA": -0.17, "RPBE": -0.19, "TASK": -0.19}, {"member": "Al₀.₈₆Sc₀.₁₄N", "note": "Its cell has 61 Å², with an electrode strained by up to 2%.", "r²SCAN+rVV10": -0.59, "PBEsol": -0.56, "LDA": -0.55, "RPBE": -0.58, "TASK": -0.63}, {"member": "GaN", "note": "Its cell has 26 Å², with an electrode strained by up to 3%. The film is reconstructed at the face that the polarisation points towards, which can move a barrier by several tenths of an eV. It has doubts on carriers that may spill into the film in r²SCAN+rVV10. ", "r²SCAN+rVV10": -0.6, "PBEsol": -0.52, "LDA": -0.52, "RPBE": -0.55}, {"member": "Ga₀.₆₇Sc₀.₃₃N", "note": "Its cell has 28 Å², with an electrode strained by up to 0%. The film is reconstructed at the face that the polarisation points towards, which can move a barrier by several tenths of an eV. ", "PBEsol": 0.0, "RPBE": 0.0}, {"member": "ZnO", "note": "Its cell has 27 Å², with an electrode strained by up to 2%. The film is reconstructed at the face that the polarisation points towards, which can move a barrier by several tenths of an eV. It has doubts on carriers that may spill into the film in r²SCAN+rVV10. ", "r²SCAN+rVV10": 0.23, "PBEsol": 0.26, "LDA": 0.25, "RPBE": 0.28}, {"member": "Zn₀.₆₇Mg₀.₃₃O", "note": "Its cell has 27 Å², with an electrode strained by up to 2%. The film is reconstructed at the face that the polarisation points towards, which can move a barrier by several tenths of an eV. ", "r²SCAN+rVV10": 0.39, "PBEsol": 0.38, "LDA": 0.37, "RPBE": 0.41}]}, {"quantity": "the top electrode's effective screening length, in Å", "methods_and_checks": ["Each is a shorted, periodic stack at 0 K, relaxed in r²SCAN+rVV10 in VASP from one domain, with interfaces that the learned potential PET-MAD proposed. The other methods are single points on that structure. The electrodes are strained onto the film, by amounts and in cells that can differ between members. An alloy is one ordered arrangement. A stack with an electrode of pure Fe, Co or Ni has collinear spin, and any other has no spin, even if it's magnetic. A barrier is the distance from the Fermi level to the film's band edge, extrapolated to its outermost cations along the straight line of the electrostatic potential at its middle's atoms, whose slope is the field. In a polar (001) fluorite that line is fitted with a tail from each face, which falls to 31% a plane, so its field is the one that the middle would have without the faces' distortions. The effective screening length is ε₀ times the barrier's change on switching, over the displacement field's. A cubic electrode on a perovskite starts from one registry in both polarities, and otherwise each polarity has its own lowest interfaces. A change in their bonding can outweigh the imperfect screening, and reverse the sign. The barriers' changes on switching also miss our mark. Eight are a mean of 0.7 eV (130%) from measured ones, which is worse than guessing no change. SrRuO₃'s screening length on BaTiO₃ is 2.1 and 3.4 times two measured ones. An electrode twice as thick moved two stacks' changes by 0.05 eV (14 and 10%). Faces of nearly the same energy can have very different barriers, and the search can miss a lower one. Between HfO₂, Hf₀.₅Zr₀.₅O₂ and ZrO₂ on one electrode, beyond the usual shift between those films, 30% of the barriers differed by over 0.25 eV (14% of their mean), and the worst by 2.5 eV, which can reverse the change on switching. So such a difference may come from the face that was found, and not from the film or electrode."], "members": [{"member": "AlN", "note": "Its cell has 58 Å², with an electrode strained by up to 4%.", "r²SCAN+rVV10": -0.021}, {"member": "Al₀.₈₆B₀.₁₄N", "note": "Its cell has 56 Å², with an electrode strained by up to 6%. The film is reconstructed at the face that the polarisation points towards, which can move a barrier by several tenths of an eV. ", "r²SCAN+rVV10": -0.006}, {"member": "Al₀.₈₆Sc₀.₁₄N", "note": "Its cell has 61 Å², with an electrode strained by up to 2%.", "r²SCAN+rVV10": -0.021}, {"member": "GaN", "note": "Its cell has 26 Å², with an electrode strained by up to 3%. The film is reconstructed at the face that the polarisation points towards, which can move a barrier by several tenths of an eV. It has doubts on carriers that may spill into the film in r²SCAN+rVV10. ", "r²SCAN+rVV10": -0.019}, {"member": "Ga₀.₆₇Sc₀.₃₃N", "note": "Its cell has 28 Å², with an electrode strained by up to 0%. The film is reconstructed at the face that the polarisation points towards, which can move a barrier by several tenths of an eV. "}, {"member": "ZnO", "note": "Its cell has 27 Å², with an electrode strained by up to 2%. The film is reconstructed at the face that the polarisation points towards, which can move a barrier by several tenths of an eV. It has doubts on carriers that may spill into the film in r²SCAN+rVV10. ", "r²SCAN+rVV10": 0.012}, {"member": "Zn₀.₆₇Mg₀.₃₃O", "note": "Its cell has 27 Å², with an electrode strained by up to 2%. The film is reconstructed at the face that the polarisation points towards, which can move a barrier by several tenths of an eV. ", "r²SCAN+rVV10": 0.021}]}, {"quantity": "the field along the polarisation, in MV/cm", "methods_and_checks": ["Each is a shorted, periodic stack at 0 K, relaxed in r²SCAN+rVV10 in VASP from one domain, with interfaces that the learned potential PET-MAD proposed. The other methods are single points on that structure. The electrodes are strained onto the film, by amounts and in cells that can differ between members. An alloy is one ordered arrangement. A stack with an electrode of pure Fe, Co or Ni has collinear spin, and any other has no spin, even if it's magnetic. A barrier is the distance from the Fermi level to the film's band edge, extrapolated to its outermost cations along the straight line of the electrostatic potential at its middle's atoms, whose slope is the field. In a polar (001) fluorite that line is fitted with a tail from each face, which falls to 31% a plane, so its field is the one that the middle would have without the faces' distortions. A cubic electrode on a perovskite starts from one registry in both polarities, and otherwise each polarity has its own lowest interfaces. A change in their bonding can outweigh the imperfect screening, and reverse the sign. The barriers' changes on switching also miss our mark. Eight are a mean of 0.7 eV (130%) from measured ones, which is worse than guessing no change. SrRuO₃'s screening length on BaTiO₃ is 2.1 and 3.4 times two measured ones. An electrode twice as thick moved two stacks' changes by 0.05 eV (14 and 10%). Faces of nearly the same energy can have very different barriers, and the search can miss a lower one. Between HfO₂, Hf₀.₅Zr₀.₅O₂ and ZrO₂ on one electrode, beyond the usual shift between those films, 30% of the barriers differed by over 0.25 eV (14% of their mean), and the worst by 2.5 eV, which can reverse the change on switching. So such a difference may come from the face that was found, and not from the film or electrode."], "members": [{"member": "AlN", "note": "Its cell has 58 Å², with an electrode strained by up to 4%.", "r²SCAN+rVV10": 3.7, "PBEsol": 3.58, "LDA": 3.55, "RPBE": 3.71, "TASK": 3.81}, {"member": "Al₀.₈₆B₀.₁₄N", "note": "Its cell has 56 Å², with an electrode strained by up to 6%. The film is reconstructed at the face that the polarisation points towards, which can move a barrier by several tenths of an eV. ", "r²SCAN+rVV10": 1.07, "PBEsol": 1.04, "LDA": 0.98, "RPBE": 1.12, "TASK": 1.09}, {"member": "Al₀.₈₆Sc₀.₁₄N", "note": "Its cell has 61 Å², with an electrode strained by up to 2%.", "r²SCAN+rVV10": 3.4, "PBEsol": 3.22, "LDA": 3.15, "RPBE": 3.32, "TASK": 3.58}, {"member": "GaN", "note": "Its cell has 26 Å², with an electrode strained by up to 3%. The film is reconstructed at the face that the polarisation points towards, which can move a barrier by several tenths of an eV. It has doubts on carriers that may spill into the film in r²SCAN+rVV10. ", "r²SCAN+rVV10": 3.3, "PBEsol": 2.87, "LDA": 2.86, "RPBE": 3.03}, {"member": "Ga₀.₆₇Sc₀.₃₃N", "note": "Its cell has 28 Å², with an electrode strained by up to 0%. The film is reconstructed at the face that the polarisation points towards, which can move a barrier by several tenths of an eV. "}, {"member": "ZnO", "note": "Its cell has 27 Å², with an electrode strained by up to 2%. The film is reconstructed at the face that the polarisation points towards, which can move a barrier by several tenths of an eV. It has doubts on carriers that may spill into the film in r²SCAN+rVV10. ", "r²SCAN+rVV10": -1.25, "PBEsol": -1.38, "LDA": -1.34, "RPBE": -1.48}, {"member": "Zn₀.₆₇Mg₀.₃₃O", "note": "Its cell has 27 Å², with an electrode strained by up to 2%. The film is reconstructed at the face that the polarisation points towards, which can move a barrier by several tenths of an eV. ", "r²SCAN+rVV10": -2.11, "PBEsol": -2.05, "LDA": -2.01, "RPBE": -2.22}]}]}